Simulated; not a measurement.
{"formula": "RaGdAgSe3", "space_group": "Cmcm", "property": "refractive index and optical absorption", "method": {"name": "r²SCAN+rVV10 by independent particles, moved to HSE06's gap, without excitons, local fields, phonons or spin–orbit coupling", "program": "dft", "known_error": "We have no test on magnets, and in our tests on 54 other crystals with direct gaps over 1.2 eV, it missed the refractive index measured below the gap by 3% on average."}, "notes": ["In a magnet one shift for all transitions is crude, and those within an ion's own shell, which colour many such crystals, are missing. r²SCAN+rVV10 misplaces the f levels of Gd, so the transitions from or to them are unreliable.", "Spin–orbit coupling, which is left out, narrows the band gap by an estimated 0.10 eV, and may move the onsets by as much.", "The onsets share the error of HSE06's gap. In our tests on 80 compounds of Cu or Ag, HSE06 missed the measured gap by 0.35 eV on average, and was usually too narrow.", "The remaining notes are on the crystal's structure and ground state.", "Nearly all the compounds of Ra from which the hull is built are copies of like elements' compounds, so a missing competing phase is likelier than usual.", "The gap in r²SCAN+rVV10 is typically 20 to 30% too narrow, by our tests.", "r²SCAN+rVV10 can choose the wrong magnetic order, or give one to a crystal that really has none."], "structure": {"cell": {"a": 4.312, "b": 14.391, "c": 10.788}, "sites": [["Ag", "4c", 0, 0.4673, 0.25], ["Ra", "4c", 0, 0.7487, 0.25], ["Gd", "4a", 0, 0, 0], ["Se", "4c", 0, 0.0741, 0.25], ["Se", "8f", 0, 0.3652, 0.049]], "relaxed_in": "r²SCAN+rVV10", "starting_structure": "a guess, made by putting other elements into another crystal's structure, with its cell estimated from like compounds, by learned potentials and a fit to DFT's volumes"}, "values": {"refractive_index_at_long_wavelengths": 2.56, "electronic_permittivity": 6.54, "refractive_index_at_589_nm": 2.76, "refractive_index_at_589_nm_by_polarisation": {"along a": 2.8, "along b": 2.7, "along c": 2.78}, "birefringence_at_long_wavelengths": 0.066, "birefringence_at_589_nm": 0.095, "abbe_number": null, "onset_of_direct_absorption_at_1_per_μm_eV": 2.65, "onset_above_band_gap_eV": 0.5, "onset_of_direct_absorption_at_10_per_μm_eV": 3.23, "direct_absorption_at_589_nm_per_μm": 0, "efficiency_of_an_ideal_solar_cell_0.5_μm_thick_by_direct_absorption_percent": 8.0}, "ground_state": {"method": "r²SCAN+rVV10", "program": "dft", "energy_above_hull_meV_per_atom": 0, "magnetic_order": "antiferromagnetic"}, "notes_on_the_results": {"notes": ["Every transition is moved up by 0.44 eV, which makes the least direct gap 2.46 eV, as in HSE06. The band gap in HSE06 is 2.15 eV, and without phonons nothing is absorbed between the two.", "The transition across r²SCAN+rVV10's least direct gap is weak: its Kane energy 2|p|²/m is 0.09 eV, as a mean over polarisations (0.08 along a, 0.00 along b and 0.18 along c). That is summed over the 2 transitions within about 0.03 eV of the lowest. The first transition at that point whose mean Kane energy is 1 eV or more lies 1.05 eV higher.", "Some polarisation reaches 1 per μm at 2.53 eV, and at 2.89 eV all of them do, a spread of 0.37 eV. By axis, it is first reached at 2.53 eV along a, 2.84 eV along b and 2.89 eV along c.", "Up to 9 eV, the mean ε₂, smoothed by 0.1 eV, has a peak of 8.8 at 4.9 eV.", "The mean index rises by 0.2182 from 656 to 486 nm, for an Abbe number of 8.1, which doesn't count, since the crystal absorbs at or near those wavelengths.", "Sunlight (AM1.5G) offers 11.5 mA/cm² above the band gap of 2.15 eV, of which a film 500 nm thick on a mirror, with no reflection at its front, absorbs 4.8 by direct transitions. With only the radiative loss of a perfect absorber with that gap, a film's efficiency would be 8.0%. With so indirect a gap a real film also absorbs with a phonon's help, as silicon does, and could be far more efficient."]}, "run_times": {"this_property": ["HSE06 single point with band energies (24 atoms, 6 k-points, bands at 1 k-point, spin-polarised): 61 s on 32 vCPUs (Intel Xeon).", "PBEsol+U single point (24 atoms, 4 k-points, spin-polarised): 69 s on 4 vCPUs (Intel Xeon).", "HSE06 single point (24 atoms, 6 k-points, spin-polarised): 54 s on 32 vCPUs (Intel Xeon).", "r²SCAN+rVV10 single point with independent-particle optics, 2 runs (24 atoms, 72 k-points, spin-polarised): 1.8 min (1 k-point for the optics, 112 empty bands) and 62 min (187 empty bands, k·p interpolation between the k-points) on 16 vCPUs.", "Together these used 18 vCPU-hours."]}}